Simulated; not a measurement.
{"material": "amorphous Ga₀.₈Sn₀.₂O₁.₆ on GaN", "family": "amorphous insulators on GaN and silicon carbide", "design": {"channel": "GaN", "host": "Ga", "guest": "Sn", "share": 0.2, "nitrogen": 0}, "what": "one periodic stack of amorphous Ga₀.₈Sn₀.₂O₁.₆ and GaN(0001), with two interfaces", "formula": "Ga160Sn10H18N120O89", "method": "Quenched from the melt with the learned potential PET-MAD, and partly relaxed in r²SCAN with the channel's inner planes held. The barriers use this stack's line-up, HSE06 edges for the channel, and dielectric-dependent PBE0 edges for the vibrating glass. The channel is two mirrored halves, whose backs are capped with hydrogen and face each other across a gap.", "check_against_measurements": {"summary": "Barriers for holes were compared with 18 photoemission values from three groups, mostly of simple oxides on GaN. A change of insulator within one group's values was 0.63 eV off, against 1.03 eV for predicting no change, but among the metal oxides alone it was hardly better than predicting no change. Barriers for electrons failed the same check (1.6 eV off, no better than no change), and oxynitrides, the interface's own dipole and the other properties are unchecked.", "properties": {"barrier for holes": {"bar": "missed, with an error in a change of 0.63 eV, where 0.5 was allowed and predicting no change gives 1.03", "least_change_taken_as_resolved": "0.65 eV"}}, "failed": {"barrier for electrons": "an error in a change of 1.63 eV, against a bar of 0.50 and 1.60 for predicting no change"}}, "known_limit": "Against 12 measured cases on GaN and SiC, ten of this method's conduction edges were within about 0.8 eV, as often high as low. MgO's was about 3 eV too low, and that of an oxide of Al and Ti 1.5 eV too high. So a change in the barrier for electrons between insulators was no better than predicting none.", "caveats": ["By our own rule, a cell is partly crystallised if its cations' strongest Bragg peak is over half a perfect crystal's. Glassy ones have 0.15 to 0.4 of it, and some lie between.", "The hybrid's gaps of these glasses can miss those of real films by about 2 eV either way. Silica's is 9.9 eV against a measured 8.9 (Afanas'ev and Stesmans, 2000), and MgO's barriers on GaN are 2.3 eV for holes and 0.1 for electrons, against a measured 1.2 and 2.8 (Supardan and colleagues, 2019)."], "against_photoemission": "This very pair wasn't compared. In the check's Ga₂O₃ on GaN, the insulator's conduction edge over the channel's valence edge is 0.38 eV below one group's measured value, and the barrier for holes is within 0.1 eV of one group's measured value. This design may miss by another amount.", "quench_ps": 14.1, "partly_crystallised": false, "strongest_bragg_peak_of_the_cations": 0.264, "barriers_ev": {"electrons": 0.334, "holes": 0.664}, "r2scan_gap_at_one_k_point_ev": 1.95, "largest_force_left_ev_angstrom": 0.109, "structure_from_learned_potential": {"lattice_angstrom": [[9.567, 5.524, 0.0], [-9.567, 5.524, 0.0], [0.0, 0.0, 48.194]], "sites_fractional": [["Ga", 0.0051, 0.5007, 0.5835], ["Ga", 0.1681, 0.8365, 0.5844], ["Ga", 0.9994, 0.0009, 0.5807], ["Ga", 0.1728, 0.3375, 0.5803], ["Ga", 0.3401, 0.6685, 0.5836], ["Ga", 0.335, 0.1643, 0.5799], ["Ga", 0.5045, 0.4953, 0.5812], ["Ga", 0.669, 0.8261, 0.5817], ["Ga", 0.5048, 0.9967, 0.5825], ["Ga", 0.6673, 0.3268, 0.5826], ["Ga", 0.8407, 0.6642, 0.5824], ["Ga", 0.8398, 0.1681, 0.5802], ["N", 0.1726, 0.6713, 0.5702], ["N", 0.3364, 0.9963, 0.5696], ["N", 0.1689, 0.1676, 0.5679], ["N", 0.3412, 0.5034, 0.569], ["N", 0.5041, 0.8306, 0.5689], ["N", 0.5028, 0.3289, 0.568], ["N", 0.6728, 0.662, 0.5686], ["N", 0.8317, 0.9962, 0.5684], ["N", 0.6695, 0.1635, 0.5685], ["N", 0.8353, 0.4946, 0.5698], ["N", 0.0031, 0.8341, 0.569], ["N", 0.0055, 0.3371, 0.5679], ["Ga", 0.1677, 0.6677, 0.5293], ["Ga", 0.3334, 0.9984, 0.5286], ["Ga", 0.1669, 0.167, 0.5277], ["Ga", 0.3347, 0.5012, 0.5284], ["Ga", 0.5002, 0.8327, 0.5285], ["Ga", 0.5008, 0.333, 0.5279], ["Ga", 0.6678, 0.6662, 0.5283], ["Ga", 0.8326, 0.9991, 0.528], ["Ga", 0.6666, 0.1662, 0.5283], ["Ga", 0.8336, 0.4989, 0.5289], ["Ga", 0.0006, 0.8332, 0.5285], ["Ga", 0.0007, 0.3346, 0.5279], ["N", 0.0, 0.5, 0.515], ["N", 0.1667, 0.8333, 0.515], ["N", 0.0, 0.0, 0.515], ["N", 0.1667, 0.3333, 0.515], ["N", 0.3333, 0.6667, 0.515], ["N", 0.3333, 0.1667, 0.515], ["N", 0.5, 0.5, 0.515], ["N", 0.6667, 0.8333, 0.515], ["N", 0.5, 0.0, 0.515], ["N", 0.6667, 0.3333, 0.515], ["N", 0.8333, 0.6667, 0.515], ["N", 0.8333, 0.1667, 0.515], ["Ga", 0.0, 0.5, 0.4744], ["Ga", 0.1667, 0.8333, 0.4744], ["Ga", 0.0, 0.0, 0.4744], ["Ga", 0.1667, 0.3333, 0.4744], ["Ga", 0.3333, 0.6667, 0.4744], ["Ga", 0.3333, 0.1667, 0.4744], ["Ga", 0.5, 0.5, 0.4744], ["Ga", 0.6667, 0.8333, 0.4744], ["Ga", 0.5, 0.0, 0.4744], ["Ga", 0.6667, 0.3333, 0.4744], ["Ga", 0.8333, 0.6667, 0.4744], ["Ga", 0.8333, 0.1667, 0.4744], ["N", 0.1667, 0.6667, 0.4611], ["N", 0.3333, 1.0, 0.4611], ["N", 0.1667, 0.1667, 0.4611], ["N", 0.3333, 0.5, 0.4611], ["N", 0.5, 0.8333, 0.4611], ["N", 0.5, 0.3333, 0.4611], ["N", 0.6667, 0.6667, 0.4611], ["N", 0.8333, 1.0, 0.4611], ["N", 0.6667, 0.1667, 0.4611], ["N", 0.8333, 0.5, 0.4611], ["N", 0.0, 0.8333, 0.4611], ["N", 1.0, 0.3333, 0.4611], ["Ga", 0.1667, 0.6667, 0.4205], ["Ga", 0.3333, 1.0, 0.4205], ["Ga", 0.1667, 0.1667, 0.4205], ["Ga", 0.3333, 0.5, 0.4205], ["Ga", 0.5, 0.8333, 0.4205], ["Ga", 0.5, 0.3333, 0.4205], ["Ga", 0.6667, 0.6667, 0.4205], ["Ga", 0.8333, 1.0, 0.4205], ["Ga", 0.6667, 0.1667, 0.4205], ["Ga", 0.8333, 0.5, 0.4205], ["Ga", 0.0, 0.8333, 0.4205], ["Ga", 1.0, 0.3333, 0.4205], ["N", 0.0, 0.5, 0.4072], ["N", 0.1667, 0.8333, 0.4072], ["N", 0.0, 0.0, 0.4072], ["N", 0.1667, 0.3333, 0.4072], ["N", 0.3333, 0.6667, 0.4072], ["N", 0.3333, 0.1667, 0.4072], ["N", 0.5, 0.5, 0.4072], ["N", 0.6667, 0.8333, 0.4072], ["N", 0.5, 0.0, 0.4072], ["N", 0.6667, 0.3333, 0.4072], ["N", 0.8333, 0.6667, 0.4072], ["N", 0.8333, 0.1667, 0.4072], ["Ga", 0.0, 0.5, 0.3666], ["Ga", 0.1667, 0.8333, 0.3666], ["Ga", 0.0, 0.0, 0.3666], ["Ga", 0.1667, 0.3333, 0.3666], ["Ga", 0.3333, 0.6667, 0.3666], ["Ga", 0.3333, 0.1667, 0.3666], ["Ga", 0.5, 0.5, 0.3666], ["Ga", 0.6667, 0.8333, 0.3666], ["Ga", 0.5, 0.0, 0.3666], ["Ga", 0.6667, 0.3333, 0.3666], ["Ga", 0.8333, 0.6667, 0.3666], ["Ga", 0.8333, 0.1667, 0.3666], ["N", 0.1667, 0.6667, 0.3533], ["N", 0.3333, 1.0, 0.3533], ["N", 0.1667, 0.1667, 0.3533], ["N", 0.3333, 0.5, 0.3533], ["N", 0.5, 0.8333, 0.3533], ["N", 0.5, 0.3333, 0.3533], ["N", 0.6667, 0.6667, 0.3533], ["N", 0.8333, 1.0, 0.3533], ["N", 0.6667, 0.1667, 0.3533], ["N", 0.8333, 0.5, 0.3533], ["N", 0.0, 0.8333, 0.3533], ["N", 1.0, 0.3333, 0.3533], ["H", 0.3333, 1.0, 0.3322], ["H", 0.1667, 0.1667, 0.3322], ["H", 0.3333, 0.5, 0.3322], ["H", 0.5, 0.8333, 0.3322], ["H", 0.6667, 0.6667, 0.3322], ["H", 0.6667, 0.1667, 0.3322], ["H", 0.8333, 0.5, 0.3322], ["H", 0.0, 0.8333, 0.3322], ["H", 1.0, 0.3333, 0.3322], ["Ga", 0.9986, 0.502, 0.9999], ["Ga", 0.1596, 0.8317, 0.9991], ["Ga", 0.9904, 0.9977, 0.997], ["Ga", 0.16, 0.3319, 0.001], ["Ga", 0.3325, 0.6682, 0.0007], ["Ga", 0.3248, 0.161, 0.0009], ["Ga", 0.493, 0.4961, 0.0021], ["Ga", 0.6611, 0.8364, 0.0008], ["Ga", 0.4918, 0.9988, 0.9993], ["Ga", 0.6607, 0.3284, 0.0012], ["Ga", 0.8255, 0.6642, 0.998], ["Ga", 0.8324, 0.1689, 0.002], ["N", 0.1636, 0.6673, 0.0131], ["N", 0.3258, 0.9967, 0.0134], ["N", 0.1587, 0.1633, 0.013], ["N", 0.3277, 0.4992, 0.0139], ["N", 0.4948, 0.8354, 0.0139], ["N", 0.4935, 0.3283, 0.0138], ["N", 0.6614, 0.6665, 0.0127], ["N", 0.8288, 0.0001, 0.0141], ["N", 0.6605, 0.1622, 0.0136], ["N", 0.8295, 0.4995, 0.0124], ["N", 0.992, 0.8303, 0.0118], ["N", 0.9982, 0.3378, 0.0142], ["Ga", 0.1664, 0.6671, 0.0536], ["Ga", 0.3325, 0.9992, 0.0538], ["Ga", 0.1649, 0.1655, 0.0535], ["Ga", 0.3324, 0.5001, 0.0542], ["Ga", 0.4997, 0.8341, 0.054], ["Ga", 0.499, 0.3322, 0.0542], ["Ga", 0.667, 0.6672, 0.0536], ["Ga", 0.8335, 0.9998, 0.0539], ["Ga", 0.6656, 0.1653, 0.054], ["Ga", 0.8334, 0.5006, 0.0534], ["Ga", 0.9989, 0.8333, 0.0528], ["Ga", 0.0001, 0.3344, 0.0543], ["N", 0.0, 0.5, 0.0672], ["N", 0.1667, 0.8333, 0.0672], ["N", 0.0, 0.0, 0.0672], ["N", 0.1667, 0.3333, 0.0672], ["N", 0.3333, 0.6667, 0.0672], ["N", 0.3333, 0.1667, 0.0672], ["N", 0.5, 0.5, 0.0672], ["N", 0.6667, 0.8333, 0.0672], ["N", 0.5, 0.0, 0.0672], ["N", 0.6667, 0.3333, 0.0672], ["N", 0.8333, 0.6667, 0.0672], ["N", 0.8333, 0.1667, 0.0672], ["Ga", 0.0, 0.5, 0.1078], ["Ga", 0.1667, 0.8333, 0.1078], ["Ga", 0.0, 0.0, 0.1078], ["Ga", 0.1667, 0.3333, 0.1078], ["Ga", 0.3333, 0.6667, 0.1078], ["Ga", 0.3333, 0.1667, 0.1078], ["Ga", 0.5, 0.5, 0.1078], ["Ga", 0.6667, 0.8333, 0.1078], ["Ga", 0.5, 0.0, 0.1078], ["Ga", 0.6667, 0.3333, 0.1078], ["Ga", 0.8333, 0.6667, 0.1078], ["Ga", 0.8333, 0.1667, 0.1078], ["N", 0.1667, 0.6667, 0.1211], ["N", 0.3333, 1.0, 0.1211], ["N", 0.1667, 0.1667, 0.1211], ["N", 0.3333, 0.5, 0.1211], ["N", 0.5, 0.8333, 0.1211], ["N", 0.5, 0.3333, 0.1211], ["N", 0.6667, 0.6667, 0.1211], ["N", 0.8333, 1.0, 0.1211], ["N", 0.6667, 0.1667, 0.1211], ["N", 0.8333, 0.5, 0.1211], ["N", 0.0, 0.8333, 0.1211], ["N", 1.0, 0.3333, 0.1211], ["Ga", 0.1667, 0.6667, 0.1617], ["Ga", 0.3333, 1.0, 0.1617], ["Ga", 0.1667, 0.1667, 0.1617], ["Ga", 0.3333, 0.5, 0.1617], ["Ga", 0.5, 0.8333, 0.1617], ["Ga", 0.5, 0.3333, 0.1617], ["Ga", 0.6667, 0.6667, 0.1617], ["Ga", 0.8333, 1.0, 0.1617], ["Ga", 0.6667, 0.1667, 0.1617], ["Ga", 0.8333, 0.5, 0.1617], ["Ga", 0.0, 0.8333, 0.1617], ["Ga", 1.0, 0.3333, 0.1617], ["N", 0.0, 0.5, 0.175], ["N", 0.1667, 0.8333, 0.175], ["N", 0.0, 0.0, 0.175], ["N", 0.1667, 0.3333, 0.175], ["N", 0.3333, 0.6667, 0.175], ["N", 0.3333, 0.1667, 0.175], ["N", 0.5, 0.5, 0.175], ["N", 0.6667, 0.8333, 0.175], ["N", 0.5, 0.0, 0.175], ["N", 0.6667, 0.3333, 0.175], ["N", 0.8333, 0.6667, 0.175], ["N", 0.8333, 0.1667, 0.175], ["Ga", 0.0, 0.5, 0.2156], ["Ga", 0.1667, 0.8333, 0.2156], ["Ga", 0.0, 0.0, 0.2156], ["Ga", 0.1667, 0.3333, 0.2156], ["Ga", 0.3333, 0.6667, 0.2156], ["Ga", 0.3333, 0.1667, 0.2156], ["Ga", 0.5, 0.5, 0.2156], ["Ga", 0.6667, 0.8333, 0.2156], ["Ga", 0.5, 0.0, 0.2156], ["Ga", 0.6667, 0.3333, 0.2156], ["Ga", 0.8333, 0.6667, 0.2156], ["Ga", 0.8333, 0.1667, 0.2156], ["N", 0.1667, 0.6667, 0.2288], ["N", 0.3333, 1.0, 0.2288], ["N", 0.1667, 0.1667, 0.2288], ["N", 0.3333, 0.5, 0.2288], ["N", 0.5, 0.8333, 0.2288], ["N", 0.5, 0.3333, 0.2288], ["N", 0.6667, 0.6667, 0.2288], ["N", 0.8333, 1.0, 0.2288], ["N", 0.6667, 0.1667, 0.2288], ["N", 0.8333, 0.5, 0.2288], ["N", 0.0, 0.8333, 0.2288], ["N", 1.0, 0.3333, 0.2288], ["H", 0.3333, 1.0, 0.25], ["H", 0.1667, 0.1667, 0.25], ["H", 0.3333, 0.5, 0.25], ["H", 0.5, 0.8333, 0.25], ["H", 0.6667, 0.6667, 0.25], ["H", 0.6667, 0.1667, 0.25], ["H", 0.8333, 0.5, 0.25], ["H", 0.0, 0.8333, 0.25], ["H", 1.0, 0.3333, 0.25], ["Ga", 0.7992, 0.6532, 0.6942], ["O", 0.1705, 0.3547, 0.6184], ["O", 0.3046, 0.8199, 0.9203], ["O", 0.2881, 0.4987, 0.7659], ["O", 0.7108, 0.7383, 0.7746], ["O", 0.8587, 0.1866, 0.9645], ["O", 0.963, 0.9441, 0.8692], ["O", 0.3431, 0.691, 0.9625], ["Ga", 0.8473, 0.8079, 0.8395], ["O", 0.3746, 0.7519, 0.8416], ["Ga", 0.6464, 0.7941, 0.8889], ["Sn", 0.4956, 0.5855, 0.7705], ["O", 0.4294, 0.9501, 0.7862], ["Sn", 0.9997, 0.3311, 0.9366], ["O", 0.3311, 0.4748, 0.6733], ["Ga", 0.6153, 0.596, 0.9405], ["O", 0.9648, 0.007, 0.7515], ["O", 0.7113, 0.1669, 0.7778], ["O", 0.2886, 0.6386, 0.7156], ["O", 0.0267, 0.3881, 0.7678], ["O", 0.5308, 0.9853, 0.6202], ["O", 0.4216, 0.4526, 0.822], ["Sn", 0.7715, 0.833, 0.7389], ["Ga", 0.16, 0.473, 0.7359], ["O", 0.5694, 0.347, 0.8628], ["Ga", 0.3321, 0.1411, 0.7864], ["O", 0.164, 0.3328, 0.9621], ["Sn", 0.1657, 0.7255, 0.701], ["O", 0.1928, 0.8399, 0.738], ["O", 0.3011, 0.1492, 0.9618], ["Ga", 0.5689, 0.095, 0.806], ["O", 0.8048, 0.8359, 0.6984], ["Ga", 0.0217, 0.6786, 0.6419], ["O", 0.6473, 0.8492, 0.9628], ["O", 0.9019, 0.9403, 0.8129], ["O", 0.3319, 0.1611, 0.6186], ["O", 0.738, 0.251, 0.6695], ["O", 0.3952, 0.1714, 0.7518], ["O", 0.7911, 0.8689, 0.9145], ["O", 0.456, 0.2711, 0.673], ["Ga", 0.6743, 0.1144, 0.7396], ["O", 0.1984, 0.1983, 0.7935], ["O", 0.9507, 0.9794, 0.9606], ["O", 0.5305, 0.4749, 0.6189], ["O", 0.142, 0.8589, 0.6237], ["O", 0.6333, 0.2784, 0.6204], ["O", 0.5454, 0.6406, 0.7296], ["O", 0.481, 0.6986, 0.8013], ["O", 0.7804, 0.6194, 0.9598], ["O", 0.5441, 0.1259, 0.7154], ["Ga", 0.9805, 0.9978, 0.9059], ["Ga", 0.4595, 0.6351, 0.8392], ["O", 0.4938, 0.2171, 0.8085], ["O", 0.1484, 0.1609, 0.6588], ["O", 0.6765, 0.9533, 0.7285], ["Ga", 0.8138, 0.0096, 0.9446], ["O", 0.789, 0.4394, 0.7626], ["O", 0.8311, 0.271, 0.7236], ["Ga", 0.6105, 0.2778, 0.6905], ["O", 0.9767, 0.7024, 0.6786], ["Sn", 0.578, 0.4146, 0.8249], ["Ga", 0.1601, 0.4847, 0.7948], ["Ga", 0.0198, 0.1955, 0.6367], ["O", 0.2086, 0.1325, 0.7097], ["O", 0.0348, 0.5369, 0.621], ["Sn", 0.495, 0.8467, 0.9353], ["Ga", 0.7148, 0.9339, 0.6888], ["Ga", 0.3799, 0.7905, 0.8042], ["O", 0.1489, 0.9937, 0.908], ["O", 0.3607, 0.6729, 0.6225], ["O", 0.0316, 0.3358, 0.6626], ["O", 0.9671, 0.1533, 0.9176], ["Ga", 0.6803, 0.6407, 0.635], ["Ga", 0.2358, 0.2974, 0.828], ["Sn", 0.2939, 0.9937, 0.9341], ["Ga", 0.4349, 0.6276, 0.699], ["O", 0.1727, 0.6599, 0.6628], ["O", 0.0167, 0.5141, 0.9602], ["Ga", 0.5355, 0.8341, 0.6397], ["O", 0.836, 0.6825, 0.7335], ["O", 0.3476, 0.3514, 0.9122], ["Ga", 0.4981, 0.3281, 0.8964], ["Ga", 0.7773, 0.4652, 0.9403], ["O", 0.9045, 0.0996, 0.6957], ["Ga", 0.0435, 0.1285, 0.7216], ["O", 0.6496, 0.7795, 0.6195], ["O", 0.2396, 0.1703, 0.8512], ["O", 0.6535, 0.5942, 0.6702], ["O", 0.4774, 0.1663, 0.9168], ["O", 0.6697, 0.037, 0.9274], ["Sn", 0.1565, 0.9701, 0.8614], ["Ga", 0.6914, 0.1467, 0.6366], ["Sn", 0.1962, 0.5128, 0.6446], ["O", 0.0079, 0.0319, 0.6184], ["Ga", 0.457, 0.9202, 0.8614], ["O", 0.1763, 0.959, 0.7898], ["O", 0.5975, 0.0405, 0.8388], ["O", 0.1964, 0.6751, 0.7919], ["Ga", 0.039, 0.0164, 0.7888], ["O", 0.1714, 0.5067, 0.9189], ["O", 0.6466, 0.4793, 0.917], ["O", 0.8487, 0.6606, 0.6212], ["O", 0.8595, 0.1898, 0.6181], ["O", 0.6625, 0.7473, 0.8537], ["O", 0.4709, 0.0056, 0.9603], ["Ga", 0.4912, 0.3059, 0.6356], ["Ga", 0.1626, 0.0329, 0.6356], ["Ga", 0.1833, 0.668, 0.944], ["O", 0.5165, 0.6638, 0.9204], ["O", 0.2812, 0.9245, 0.6878], ["O", 0.5213, 0.8564, 0.8911], ["O", 0.4023, 0.5358, 0.8708], ["O", 0.16, 0.8231, 0.9606], ["O", 0.526, 0.7811, 0.6771], ["Ga", 0.3306, 0.5137, 0.9036], ["O", 0.5872, 0.4742, 0.7812], ["Ga", 0.3104, 0.3116, 0.9488], ["O", 0.038, 0.5431, 0.7214], ["Ga", 0.2636, 0.2891, 0.6856], ["Sn", 0.3242, 0.0407, 0.7213], ["Ga", 0.9386, 0.615, 0.8213], ["Ga", 0.7766, 0.6024, 0.7694], ["Ga", 0.1387, 0.7905, 0.7741], ["O", 0.0133, 0.776, 0.843], ["O", 0.7017, 0.0003, 0.6554], ["O", 0.9555, 0.6939, 0.7857], ["Ga", 0.8912, 0.2559, 0.6883], ["Ga", 0.8593, 0.3513, 0.784], ["O", 0.7613, 0.5965, 0.827], ["O", 0.6598, 0.3135, 0.9632], ["O", 0.7313, 0.4528, 0.7032], ["O", 0.9101, 0.44, 0.8173], ["Ga", 0.6351, 0.1771, 0.9363], ["O", 0.4706, 0.4707, 0.964], ["O", 0.3221, 0.961, 0.87], ["O", 0.8236, 0.343, 0.9225], ["O", 0.1623, 0.4111, 0.8273], ["Ga", 0.8526, 0.451, 0.7278], ["O", 0.1456, 0.3217, 0.7161]]}, "structure_after_r2scan": {"lattice_angstrom": [[9.567, 5.524, 0.0], [-9.567, 5.524, 0.0], [0.0, 0.0, 48.194]], "sites_fractional": [["Ga", 0.0046, 0.502, 0.5836], ["Ga", 0.1682, 0.8375, 0.5846], ["Ga", 0.9992, 0.0012, 0.5808], ["Ga", 0.172, 0.3378, 0.5805], ["Ga", 0.3394, 0.6686, 0.5838], ["Ga", 0.335, 0.1658, 0.5802], ["Ga", 0.5045, 0.4963, 0.5813], ["Ga", 0.6686, 0.8271, 0.5819], ["Ga", 0.5044, 0.9972, 0.5825], ["Ga", 0.6667, 0.3273, 0.5827], ["Ga", 0.84, 0.6653, 0.5828], ["Ga", 0.839, 0.1688, 0.5804], ["N", 0.1726, 0.6722, 0.5703], ["N", 0.3361, 0.9975, 0.5697], ["N", 0.1689, 0.1684, 0.568], ["N", 0.3407, 0.5035, 0.569], ["N", 0.5036, 0.8309, 0.5689], ["N", 0.5027, 0.3299, 0.568], ["N", 0.6724, 0.663, 0.5686], ["N", 0.8316, 0.9971, 0.5685], ["N", 0.6691, 0.1642, 0.5685], ["N", 0.8348, 0.4958, 0.5699], ["N", 0.003, 0.8346, 0.5691], ["N", 0.005, 0.338, 0.568], ["Ga", 0.1678, 0.668, 0.5294], ["Ga", 0.3333, 0.9985, 0.5287], ["Ga", 0.1669, 0.1672, 0.5279], ["Ga", 0.3347, 0.5013, 0.5284], ["Ga", 0.5002, 0.8327, 0.5286], ["Ga", 0.5008, 0.3331, 0.528], ["Ga", 0.6679, 0.6663, 0.5284], ["Ga", 0.8326, 0.9993, 0.5281], ["Ga", 0.6666, 0.1664, 0.5283], ["Ga", 0.8335, 0.4991, 0.529], ["Ga", 0.0006, 0.8331, 0.5286], ["Ga", 0.0006, 0.3348, 0.5281], ["N", 0.0, 0.5, 0.515], ["N", 0.1667, 0.8333, 0.515], ["N", 0.0, 0.0, 0.515], ["N", 0.1667, 0.3333, 0.515], ["N", 0.3333, 0.6667, 0.515], ["N", 0.3333, 0.1667, 0.515], ["N", 0.5, 0.5, 0.515], ["N", 0.6667, 0.8333, 0.515], ["N", 0.5, 0.0, 0.515], ["N", 0.6667, 0.3333, 0.515], ["N", 0.8333, 0.6667, 0.515], ["N", 0.8333, 0.1667, 0.515], ["Ga", 0.0, 0.5, 0.4744], ["Ga", 0.1667, 0.8333, 0.4744], ["Ga", 0.0, 0.0, 0.4744], ["Ga", 0.1667, 0.3333, 0.4744], ["Ga", 0.3333, 0.6667, 0.4744], ["Ga", 0.3333, 0.1667, 0.4744], ["Ga", 0.5, 0.5, 0.4744], ["Ga", 0.6667, 0.8333, 0.4744], ["Ga", 0.5, 0.0, 0.4744], ["Ga", 0.6667, 0.3333, 0.4744], ["Ga", 0.8333, 0.6667, 0.4744], ["Ga", 0.8333, 0.1667, 0.4744], ["N", 0.1667, 0.6667, 0.4611], ["N", 0.3333, 1.0, 0.4611], ["N", 0.1667, 0.1667, 0.4611], ["N", 0.3333, 0.5, 0.4611], ["N", 0.5, 0.8333, 0.4611], ["N", 0.5, 0.3333, 0.4611], ["N", 0.6667, 0.6667, 0.4611], ["N", 0.8333, 1.0, 0.4611], ["N", 0.6667, 0.1667, 0.4611], ["N", 0.8333, 0.5, 0.4611], ["N", 0.0, 0.8333, 0.4611], ["N", 1.0, 0.3333, 0.4611], ["Ga", 0.1667, 0.6667, 0.4205], ["Ga", 0.3333, 1.0, 0.4205], ["Ga", 0.1667, 0.1667, 0.4205], ["Ga", 0.3333, 0.5, 0.4205], ["Ga", 0.5, 0.8333, 0.4205], ["Ga", 0.5, 0.3333, 0.4205], ["Ga", 0.6667, 0.6667, 0.4205], ["Ga", 0.8333, 1.0, 0.4205], ["Ga", 0.6667, 0.1667, 0.4205], ["Ga", 0.8333, 0.5, 0.4205], ["Ga", 0.0, 0.8333, 0.4205], ["Ga", 1.0, 0.3333, 0.4205], ["N", 0.0, 0.5, 0.4072], ["N", 0.1667, 0.8333, 0.4072], ["N", 0.0, 0.0, 0.4072], ["N", 0.1667, 0.3333, 0.4072], ["N", 0.3333, 0.6667, 0.4072], ["N", 0.3333, 0.1667, 0.4072], ["N", 0.5, 0.5, 0.4072], ["N", 0.6667, 0.8333, 0.4072], ["N", 0.5, 0.0, 0.4072], ["N", 0.6667, 0.3333, 0.4072], ["N", 0.8333, 0.6667, 0.4072], ["N", 0.8333, 0.1667, 0.4072], ["Ga", 0.0, 0.5, 0.3666], ["Ga", 0.1667, 0.8333, 0.3666], ["Ga", 0.0, 0.0, 0.3666], ["Ga", 0.1667, 0.3333, 0.3666], ["Ga", 0.3333, 0.6667, 0.3666], ["Ga", 0.3333, 0.1667, 0.3666], ["Ga", 0.5, 0.5, 0.3666], ["Ga", 0.6667, 0.8333, 0.3666], ["Ga", 0.5, 0.0, 0.3666], ["Ga", 0.6667, 0.3333, 0.3666], ["Ga", 0.8333, 0.6667, 0.3666], ["Ga", 0.8333, 0.1667, 0.3666], ["N", 0.1667, 0.6667, 0.3533], ["N", 0.3333, 1.0, 0.3533], ["N", 0.1667, 0.1667, 0.3533], ["N", 0.3333, 0.5, 0.3533], ["N", 0.5, 0.8333, 0.3533], ["N", 0.5, 0.3333, 0.3533], ["N", 0.6667, 0.6667, 0.3533], ["N", 0.8333, 1.0, 0.3533], ["N", 0.6667, 0.1667, 0.3533], ["N", 0.8333, 0.5, 0.3533], ["N", 0.0, 0.8333, 0.3533], ["N", 1.0, 0.3333, 0.3533], ["H", 0.3333, 1.0, 0.3322], ["H", 0.1667, 0.1667, 0.3322], ["H", 0.3333, 0.5, 0.3322], ["H", 0.5, 0.8333, 0.3322], ["H", 0.6667, 0.6667, 0.3322], ["H", 0.6667, 0.1667, 0.3322], ["H", 0.8333, 0.5, 0.3322], ["H", 0.0, 0.8333, 0.3322], ["H", 1.0, 0.3333, 0.3322], ["Ga", 0.0011, 0.5039, 1.0], ["Ga", 0.162, 0.8334, 0.9991], ["Ga", 0.9923, 0.9991, 0.9971], ["Ga", 0.1621, 0.3333, 0.0009], ["Ga", 0.3352, 0.6703, 0.0007], ["Ga", 0.3268, 0.1625, 0.0009], ["Ga", 0.4956, 0.498, 0.002], ["Ga", 0.6633, 0.8385, 0.0007], ["Ga", 0.4942, 0.0006, 0.9994], ["Ga", 0.6629, 0.3302, 0.0011], ["Ga", 0.8279, 0.6657, 0.9982], ["Ga", 0.8346, 0.1708, 0.0019], ["N", 0.1661, 0.6691, 0.0131], ["N", 0.3281, 0.9985, 0.0134], ["N", 0.1608, 0.1648, 0.013], ["N", 0.33, 0.501, 0.0138], ["N", 0.4972, 0.8372, 0.014], ["N", 0.4957, 0.33, 0.0137], ["N", 0.6636, 0.6683, 0.0126], ["N", 0.8309, 0.0018, 0.014], ["N", 0.6629, 0.1641, 0.0135], ["N", 0.8317, 0.5009, 0.0125], ["N", 0.9943, 0.8319, 0.0118], ["N", 0.0004, 0.3393, 0.0141], ["Ga", 0.1667, 0.6673, 0.0536], ["Ga", 0.3327, 0.9994, 0.0538], ["Ga", 0.1651, 0.1657, 0.0535], ["Ga", 0.3325, 0.5002, 0.0541], ["Ga", 0.4999, 0.8343, 0.054], ["Ga", 0.4992, 0.3324, 0.0541], ["Ga", 0.6671, 0.6675, 0.0535], ["Ga", 0.8337, 0.0001, 0.0539], ["Ga", 0.6658, 0.1656, 0.0539], ["Ga", 0.8336, 0.5007, 0.0534], ["Ga", 0.9991, 0.8335, 0.0528], ["Ga", 0.0004, 0.3346, 0.0543], ["N", 0.0, 0.5, 0.0672], ["N", 0.1667, 0.8333, 0.0672], ["N", 0.0, 0.0, 0.0672], ["N", 0.1667, 0.3333, 0.0672], ["N", 0.3333, 0.6667, 0.0672], ["N", 0.3333, 0.1667, 0.0672], ["N", 0.5, 0.5, 0.0672], ["N", 0.6667, 0.8333, 0.0672], ["N", 0.5, 0.0, 0.0672], ["N", 0.6667, 0.3333, 0.0672], ["N", 0.8333, 0.6667, 0.0672], ["N", 0.8333, 0.1667, 0.0672], ["Ga", 0.0, 0.5, 0.1078], ["Ga", 0.1667, 0.8333, 0.1078], ["Ga", 0.0, 0.0, 0.1078], ["Ga", 0.1667, 0.3333, 0.1078], ["Ga", 0.3333, 0.6667, 0.1078], ["Ga", 0.3333, 0.1667, 0.1078], ["Ga", 0.5, 0.5, 0.1078], ["Ga", 0.6667, 0.8333, 0.1078], ["Ga", 0.5, 0.0, 0.1078], ["Ga", 0.6667, 0.3333, 0.1078], ["Ga", 0.8333, 0.6667, 0.1078], ["Ga", 0.8333, 0.1667, 0.1078], ["N", 0.1667, 0.6667, 0.1211], ["N", 0.3333, 1.0, 0.1211], ["N", 0.1667, 0.1667, 0.1211], ["N", 0.3333, 0.5, 0.1211], ["N", 0.5, 0.8333, 0.1211], ["N", 0.5, 0.3333, 0.1211], ["N", 0.6667, 0.6667, 0.1211], ["N", 0.8333, 1.0, 0.1211], ["N", 0.6667, 0.1667, 0.1211], ["N", 0.8333, 0.5, 0.1211], ["N", 0.0, 0.8333, 0.1211], ["N", 1.0, 0.3333, 0.1211], ["Ga", 0.1667, 0.6667, 0.1617], ["Ga", 0.3333, 1.0, 0.1617], ["Ga", 0.1667, 0.1667, 0.1617], ["Ga", 0.3333, 0.5, 0.1617], ["Ga", 0.5, 0.8333, 0.1617], ["Ga", 0.5, 0.3333, 0.1617], ["Ga", 0.6667, 0.6667, 0.1617], ["Ga", 0.8333, 1.0, 0.1617], ["Ga", 0.6667, 0.1667, 0.1617], ["Ga", 0.8333, 0.5, 0.1617], ["Ga", 0.0, 0.8333, 0.1617], ["Ga", 1.0, 0.3333, 0.1617], ["N", 0.0, 0.5, 0.175], ["N", 0.1667, 0.8333, 0.175], ["N", 0.0, 0.0, 0.175], ["N", 0.1667, 0.3333, 0.175], ["N", 0.3333, 0.6667, 0.175], ["N", 0.3333, 0.1667, 0.175], ["N", 0.5, 0.5, 0.175], ["N", 0.6667, 0.8333, 0.175], ["N", 0.5, 0.0, 0.175], ["N", 0.6667, 0.3333, 0.175], ["N", 0.8333, 0.6667, 0.175], ["N", 0.8333, 0.1667, 0.175], ["Ga", 0.0, 0.5, 0.2156], ["Ga", 0.1667, 0.8333, 0.2156], ["Ga", 0.0, 0.0, 0.2156], ["Ga", 0.1667, 0.3333, 0.2156], ["Ga", 0.3333, 0.6667, 0.2156], ["Ga", 0.3333, 0.1667, 0.2156], ["Ga", 0.5, 0.5, 0.2156], ["Ga", 0.6667, 0.8333, 0.2156], ["Ga", 0.5, 0.0, 0.2156], ["Ga", 0.6667, 0.3333, 0.2156], ["Ga", 0.8333, 0.6667, 0.2156], ["Ga", 0.8333, 0.1667, 0.2156], ["N", 0.1667, 0.6667, 0.2288], ["N", 0.3333, 1.0, 0.2288], ["N", 0.1667, 0.1667, 0.2288], ["N", 0.3333, 0.5, 0.2288], ["N", 0.5, 0.8333, 0.2288], ["N", 0.5, 0.3333, 0.2288], ["N", 0.6667, 0.6667, 0.2288], ["N", 0.8333, 1.0, 0.2288], ["N", 0.6667, 0.1667, 0.2288], ["N", 0.8333, 0.5, 0.2288], ["N", 0.0, 0.8333, 0.2288], ["N", 1.0, 0.3333, 0.2288], ["H", 0.3333, 1.0, 0.25], ["H", 0.1667, 0.1667, 0.25], ["H", 0.3333, 0.5, 0.25], ["H", 0.5, 0.8333, 0.25], ["H", 0.6667, 0.6667, 0.25], ["H", 0.6667, 0.1667, 0.25], ["H", 0.8333, 0.5, 0.25], ["H", 0.0, 0.8333, 0.25], ["H", 1.0, 0.3333, 0.25], ["Ga", 0.7953, 0.6496, 0.6948], ["O", 0.1665, 0.3554, 0.6185], ["O", 0.3097, 0.8253, 0.9205], ["O", 0.2886, 0.4948, 0.7651], ["O", 0.709, 0.738, 0.7744], ["O", 0.8631, 0.1912, 0.9643], ["O", 0.9669, 0.9487, 0.8692], ["O", 0.3485, 0.6959, 0.9625], ["Ga", 0.8499, 0.8118, 0.8396], ["O", 0.3826, 0.7573, 0.8415], ["Ga", 0.6507, 0.7989, 0.8893], ["Sn", 0.4961, 0.5844, 0.7698], ["O", 0.4357, 0.953, 0.786], ["Sn", 0.0053, 0.3365, 0.9366], ["O", 0.3266, 0.4756, 0.6736], ["Ga", 0.6218, 0.598, 0.9405], ["O", 0.9677, 0.0086, 0.7516], ["O", 0.7144, 0.1671, 0.778], ["O", 0.2871, 0.642, 0.7164], ["O", 0.0278, 0.3951, 0.7682], ["O", 0.5294, 0.9848, 0.6202], ["O", 0.4238, 0.4524, 0.8229], ["Sn", 0.7754, 0.8352, 0.7392], ["Ga", 0.1571, 0.4731, 0.7356], ["O", 0.5732, 0.3512, 0.863], ["Ga", 0.3337, 0.1398, 0.7871], ["O", 0.1676, 0.3352, 0.9621], ["Sn", 0.1611, 0.7242, 0.7014], ["O", 0.1879, 0.8379, 0.7385], ["O", 0.3053, 0.1526, 0.9618], ["Ga", 0.5744, 0.0969, 0.8063], ["O", 0.8016, 0.8336, 0.6985], ["Ga", 0.0221, 0.6817, 0.6422], ["O", 0.6522, 0.8566, 0.9629], ["O", 0.9016, 0.9401, 0.8124], ["O", 0.3313, 0.1651, 0.6188], ["O", 0.7325, 0.248, 0.6701], ["O", 0.3912, 0.1692, 0.7522], ["O", 0.7971, 0.8766, 0.9144], ["O", 0.4544, 0.2725, 0.6732], ["Ga", 0.6714, 0.1116, 0.7402], ["O", 0.201, 0.1991, 0.7938], ["O", 0.9563, 0.9847, 0.9606], ["O", 0.5329, 0.4767, 0.6189], ["O", 0.142, 0.8615, 0.6238], ["O", 0.6316, 0.2776, 0.6204], ["O", 0.5415, 0.6362, 0.7292], ["O", 0.4772, 0.6933, 0.8008], ["O", 0.7866, 0.6232, 0.9598], ["O", 0.5399, 0.1221, 0.716], ["Ga", 0.9865, 0.0049, 0.9058], ["Ga", 0.4667, 0.6398, 0.8394], ["O", 0.4972, 0.2175, 0.8087], ["O", 0.1477, 0.1637, 0.659], ["O", 0.6761, 0.9517, 0.7291], ["Ga", 0.8195, 0.0152, 0.9445], ["O", 0.79, 0.4397, 0.763], ["O", 0.8269, 0.2674, 0.7239], ["Ga", 0.6058, 0.2751, 0.6913], ["O", 0.9726, 0.6987, 0.6789], ["Sn", 0.5802, 0.4144, 0.8248], ["Ga", 0.1685, 0.4876, 0.7942], ["Ga", 0.0174, 0.1955, 0.637], ["O", 0.2083, 0.1328, 0.7098], ["O", 0.0335, 0.5396, 0.6211], ["Sn", 0.5007, 0.8525, 0.9356], ["Ga", 0.7123, 0.9326, 0.6892], ["Ga", 0.3842, 0.7931, 0.8041], ["O", 0.1543, 0.9984, 0.908], ["O", 0.3585, 0.6713, 0.6226], ["O", 0.0262, 0.3357, 0.6625], ["O", 0.9743, 0.1601, 0.9174], ["Ga", 0.6803, 0.6429, 0.6355], ["Ga", 0.2376, 0.2987, 0.8282], ["Sn", 0.299, 0.9981, 0.9344], ["Ga", 0.4309, 0.628, 0.6993], ["O", 0.1738, 0.6632, 0.663], ["O", 0.0224, 0.5179, 0.9603], ["Ga", 0.5335, 0.8339, 0.64], ["O", 0.8366, 0.6831, 0.7339], ["O", 0.3551, 0.3566, 0.9124], ["Ga", 0.5044, 0.3316, 0.8967], ["Ga", 0.7854, 0.4704, 0.9402], ["O", 0.9031, 0.0987, 0.6956], ["Ga", 0.0433, 0.1291, 0.7214], ["O", 0.6483, 0.7802, 0.6196], ["O", 0.2395, 0.17, 0.8512], ["O", 0.651, 0.5923, 0.6704], ["O", 0.4832, 0.1705, 0.917], ["O", 0.6751, 0.0423, 0.9272], ["Sn", 0.1588, 0.9718, 0.8619], ["Ga", 0.689, 0.1456, 0.6371], ["Sn", 0.1924, 0.5128, 0.6451], ["O", 0.0091, 0.0336, 0.6184], ["Ga", 0.4617, 0.9239, 0.8618], ["O", 0.1772, 0.9581, 0.791], ["O", 0.6026, 0.0463, 0.8395], ["O", 0.2005, 0.6766, 0.7921], ["Ga", 0.0421, 0.0188, 0.789], ["O", 0.1784, 0.5118, 0.9192], ["O", 0.6543, 0.4832, 0.9169], ["O", 0.8492, 0.6645, 0.6215], ["O", 0.8566, 0.1881, 0.6183], ["O", 0.6665, 0.7535, 0.8539], ["O", 0.4757, 0.0096, 0.9605], ["Ga", 0.4922, 0.3082, 0.636], ["Ga", 0.1633, 0.0358, 0.6361], ["Ga", 0.1888, 0.6724, 0.944], ["O", 0.5247, 0.6682, 0.9206], ["O", 0.2769, 0.9231, 0.6883], ["O", 0.5246, 0.8596, 0.8915], ["O", 0.4039, 0.5418, 0.8709], ["O", 0.1649, 0.8269, 0.9607], ["O", 0.5231, 0.7809, 0.6773], ["Ga", 0.3388, 0.5196, 0.9042], ["O", 0.5857, 0.4723, 0.7808], ["Ga", 0.3149, 0.3155, 0.9489], ["O", 0.0327, 0.5364, 0.7198], ["Ga", 0.2629, 0.2904, 0.686], ["Sn", 0.3204, 0.0384, 0.7219], ["Ga", 0.9336, 0.614, 0.8222], ["Ga", 0.7769, 0.6021, 0.77], ["Ga", 0.1388, 0.7898, 0.775], ["O", 0.0128, 0.7755, 0.8438], ["O", 0.7004, 0.9995, 0.6557], ["O", 0.9558, 0.6913, 0.7863], ["Ga", 0.8877, 0.2544, 0.6886], ["Ga", 0.8598, 0.3525, 0.7849], ["O", 0.7583, 0.6011, 0.8264], ["O", 0.6675, 0.3188, 0.9631], ["O", 0.725, 0.4499, 0.7043], ["O", 0.8899, 0.4334, 0.8189], ["Ga", 0.642, 0.1825, 0.9363], ["O", 0.4761, 0.4738, 0.9639], ["O", 0.3246, 0.9629, 0.8695], ["O", 0.8314, 0.3488, 0.9223], ["O", 0.1591, 0.4077, 0.8266], ["Ga", 0.8491, 0.4471, 0.7282], ["O", 0.1429, 0.3216, 0.7159]]}, "definitions": "The barrier for holes is the channel's valence edge less the insulator's, and that for electrons is the insulator's conduction edge less the channel's. By our own rule, the glass's valence edge passes over one filled level for every 20 anions, which in oxides usually puts it 0.2 to 0.7 eV under the highest, and with nitrogen can put it further. Its conduction edge passes over up to as many empty levels that are spread over fewer than ten atoms.", "run_times": ["r²SCAN and HSE06 on the channel's crystal (4 atoms): 11 s on 16 vCPUs (Intel Xeon).", "melt, quench and vibrations of the glass with PET-MAD, 6 runs (117 atoms): 2,495 to 3,438 s each on 4 vCPUs (AMD EPYC).", "r²SCAN relaxation of the glass in the DFT code, 6 runs (117 atoms): 201 to 480 s each on 16 vCPUs (AMD EPYC, Intel Xeon).", "levels of the glass in the DFT code, once with HSE06 and twice with dielectric-dependent PBE0, 6 runs (117 atoms): 393 to 730 s each on 16 vCPUs (AMD EPYC, Intel Xeon).", "melt and quench of the insulator on the channel with PET-MAD, 10 runs (307 atoms): 1,195 to 2,405 s each on 16 vCPUs (AMD EPYC, Intel Xeon).", "r²SCAN relaxation of the stack in the DFT code, 10 runs (397 atoms): 407 to 782 s each on 16 vCPUs (AMD EPYC, Intel Xeon)."]}